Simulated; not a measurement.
{"formula": "SrRu2P2", "space_group": "I4/mmm", "property": "surface energy and work function", "of": {"face": "(0 0 1)", "termination": "half a plane of Sr, with P at 1.70 Å beneath it as cut"}, "method": {"name": "r²SCAN on a slab", "program": "dft", "known_error": "In our r²SCAN tests, work functions were 0.2 eV too low on average and up to 0.7 (37 faces of 16 crystals), and five elements' mean surface energies within 21% of measurement; compounds' are untested."}, "notes": ["Those differ slightly, which adds to the error of any difference between the runs, and can by itself fail a check.", "The surface stress is rough: in our test on one face of a metal, it went from 0.8 to 1.9 N/m with the mesh and the thickness.", "The cut leaves half of one plane on each side, and a face that ends in a whole plane can have very different values.", "The cut breaks 24.6 Sr–P (3.32 Å) bonds per nm², for the two new faces together.", "The slab is bare and stoichiometric. A learned potential (PET-OMat) chose its cut and starting positions, from which r²SCAN relaxed it. A reconstruction may have been missed, and no other thickness was tried."], "structure": {"cell": {"a": 4.032, "c": 11.32}, "sites": [["Sr", "2a", 0, 0, 0], ["Ru", "4d", 0, 0.5, 0.25], ["P", "4e", 0, 0, 0.3497]], "relaxed_in": "r²SCAN", "starting_structure": "a calculated one from the Materials Project", "slab": {"atoms": 30, "thickness_A": 17.0, "surface_cell": {"a": 5.7, "b": 5.7, "gamma": 90.0}}}, "values": {"surface_energy_J_per_m2": 0.86, "work_function_eV": 1.63, "tensile_surface_stress_averaged_over_directions_N_per_m": 1.0, "outer_atoms_move_out_from_slab_middle_A": {"Sr": -0.35}}, "ground_state": {"method": "r²SCAN", "program": "dft", "energy_above_hull_meV_per_atom": 0, "magnetic_order": "none"}, "run_times": {"this_property": ["The learned potential PET-OMat, first guess at the structure, which DFT may not use (5 atoms): 11 s on 4 vCPUs (Intel Xeon).", "The learned potential PET-OMat, screening and relaxations of candidate slabs, 3 runs (at most 112 atoms): from 35 s (1 face) to 88 s (12 faces) on 16 vCPUs (AMD EPYC), summing to 2.8 min.", "r²SCAN relaxation in a fixed cell, 3 runs (cell with vacuum): from 27 s (20 atoms, 81 k-points, 5 steps) to 45 s (30 atoms, 45 k-points, 5 steps) on 16 vCPUs (AMD EPYC), summing to 1.8 min.", "r²SCAN single point (30 atoms, 100 k-points, cell with vacuum): 62 s on 16 vCPUs (AMD EPYC).", "r²SCAN single point, 3 runs: from 18 s (10 atoms, 1,200 k-points) to 72 s (30 atoms, 98 k-points, cell with vacuum) on 16 vCPUs (AMD EPYC), summing to 2.0 min.", "r²SCAN single point, 2 runs (5 atoms): 52 s (2,352 k-points) and 53 s (3,528 k-points) on 4 vCPUs (AMD EPYC).", "Together these used 2.2 vCPU-hours.", "These runs were for 3 cuts of its faces together."]}}